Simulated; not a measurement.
{"formula": "AgSbOS", "space_group": "P2_1", "property": "band gap", "method": {"name": "HSE06, without phonons or spin–orbit coupling, but for the values that name the coupling", "program": "dft", "known_error": "In our tests on 80 compounds of Cu or Ag, HSE06 missed the measured gap by 0.35 eV on average, and was usually too narrow."}, "notes": ["HSE06's band edges were sought on its k-mesh, at points where the ground state's bands lie at or near their edges, and where its own levels pointed to a narrower gap. So a place that symmetry doesn't fix is usually taken from those bands, and is only rough.", "The change that spin–orbit coupling makes to the gap is from HSE06 made self-consistent with it.", "Coordinates of k are in the reciprocal axes of the conventional cell."], "caution": "The crystal's structure or ground state is in some doubt; see the notes after the results.", "structure": {"cell": {"a": 5.421, "b": 5.346, "c": 12.207, "beta": 102.36}, "sites": [["Ag", "2a", 0.0095, 0.0693, 0.1691], ["Ag", "2a", 0.3005, 0, -0.0082], ["Sb", "2a", -0.0771, 0.5734, 0.5668], ["Sb", "2a", 0.4124, 0.111, 0.7134], ["O", "2a", 0.1897, -0.1684, 0.5623], ["O", "2a", 0.2198, 0.3116, 0.5789], ["S", "2a", 0.057, 0.0563, 0.8062], ["S", "2a", 0.4997, 0.0298, 0.1831]], "relaxed_in": "r²SCAN", "starting_structure": "a calculated one from the Open Quantum Materials Database"}, "values": {"band_gap_eV": 1.39, "gap_type": "indirect", "valence_top_at": "zone-boundary point k = (0.5, 0.5, 0)", "conduction_bottom_at": "zone-boundary point k = (0, 0, 0.5)", "least_direct_gap_eV": 1.98, "least_direct_gap_at": "near k = (0.5, 0.48, 0)", "band_gap_with_spin_orbit_eV": 1.39, "least_direct_gap_with_spin_orbit_eV": 1.95}, "ground_state": {"method": "r²SCAN", "program": "dft", "energy_above_hull_meV_per_atom": 93, "band_gap_eV": 0.8, "band_gap_with_spin_orbit_eV": 0.79, "magnetic_order": "none"}, "notes_on_the_results": {"notes": ["The remaining notes are on the crystal's structure and ground state.", "The crystal's relaxation moved far from the starting structure."]}, "run_times": {"this_property": ["HSE06 single point with band energies, 2 runs (16 atoms): 34 s (12 k-points, bands at 3 k-points) and 51 s (50 k-points, bands at 5 k-points) on 16 vCPUs (Intel Xeon).", "HSE06+SOC single point with band energies (16 atoms, 12 k-points, bands at 3 k-points): 2.9 min on 32 vCPUs (Intel Xeon).", "Together these used 1.9 vCPU-hours."]}}